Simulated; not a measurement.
{"property": "core-level binding energies and their shifts (XPS)", "surface": "amorphous SiO₂ with 4.1 OH per nm²", "species": "CoCp(CO)2 (dicarbonyl(cyclopentadienyl)cobalt), adsorbed whole. No atom of it is within bonding distance of the surface. It accepts 1 hydrogen bond.", "structure_from": "r²SCAN+rVV10 in our DFT code relaxed it, after a search with a learned potential. It's the lowest structure found in which the adsorbate stays whole, and its reactions, which may lead lower, weren't searched for. In that functional it lies at -0.90 eV from the clean slab and the free adsorbate.", "series": ["Core levels after adsorption of compounds of Co on amorphous SiO₂ with 4.1 OH per nm², changing the ligands", "Core levels after adsorption of CoCp(CO)2 on hydroxylated amorphous oxides, changing the oxide", "Core levels after adsorption of CoCp(CO)2 on hydroxylated SiO₂, changing its form and face", "Core levels after adsorption of CoCp(CO)2 on the metals, nitrides and oxides that meet in selective deposition, changing the surface", "Core levels after adsorption of CoCp(CO)2 on amorphous SiO₂, changing how the surface is ended"], "slab": "The slab was cut from a glass that the learned potential PET-MAD-S 1.6 quenched from the melt, and that r²SCAN+rVV10 relaxed to zero stress. Its lower part is held, and the cut bonds there are capped with H or OH. That potential chose which silanols to condense, and annealed the top, and r²SCAN+rVV10 then chose among several forms. Here its cell has 62 O, 29 Si, 17 H, Co and 7 C in all, on 1.45 nm², which makes 0.69 of the added species per nm². This is one patch of 1.5 nm² of one glass, whose sites differ from each other and from other patches'. It has strained small rings, and hollows about 5 Å deep. The clean face is metastable, as a rearranged form of a slab of 101 atoms lies about 1.6 eV lower in r²SCAN+rVV10.", "definition": "A binding energy is the energy that takes one electron out of that atom's core shell, with the other electrons relaxed and the nuclei held, as in the main line of an X-ray photoelectron spectrum (XPS). It counts from the clean face's vacuum level, with the substrate's own lines held where they are on the clean face, as spectra are aligned in practice. A measured spectrum counts from the sample's Fermi level, and so lies several eV lower, so it's the distances between the lines here, the substrate's included, that compare with one. A shift is this line less the other, so that a positive one is a higher binding energy. Its initial-state part is the change in the depth of the shell's Kohn–Sham level without a hole, and its final-state part is the rest, which is negative where the hole is better screened. Satellites, multiplets and vibrations are left out.", "method": "Plane-wave PAW DFT in VASP 6.6.1, in r²SCAN, HSE06 and PBEsol, all on that one structure, with a cutoff of 450 eV, real-space projectors, Gaussian smearing of 0.05 eV, the Γ point, and the Coulomb kernel cut off across the vacuum. The PAW files are O, Si_GW, H, Co and C. Each energy is the difference of two self-consistent total energies, with and without the hole (ΔSCF). The hole is spherical and has no spin, and the rest of the core is frozen. The runs have no spin. The electron leaves the slab. Our own classical correction turns the thin slab, with a hole in every cell, into a thick solid with one hole. It treats the hole as a charge in a layered dielectric (after Komsa and Pasquarello, Phys. Rev. Lett. 110, 095505, 2013), whose permittivity is the slab's own answer to a field in r²SCAN. With a hole the bands' fillings are held, with few or no empty bands, so VASP's warnings of too few bands and of their order are expected. The energy is minimised until a step gains under 3 meV, or for at most 16 steps (twice, if those still gain over 30), in PBEsol from the ground state's orbitals, and then in each other functional from the last one's. That aims at the state which grows out of the ground state, though where the hole pulls an empty level down, electrons can drift into it. Charges are Bader's, from critic2, and count the hole's own. They're only a rough guide to a shift, since a hole makes its atom's basin swell, and the border between two atoms of one element moves easily. So a species' gain of Bader electrons overstates what the hole draws from the slab, most of all where its atom is bonded to the surface. A bond here is a distance within about 0.4 Å of the sum of two covalent radii.", "scale": "The calculation gives only differences, so each functional is made to match one measured line of each element, which no shift depends on: Co 2p3/2 at 778.06 eV from the Fermi level in CoTe₂ (as given by Shelke et al., 2025), with HSE06 made to match r²SCAN on CoCp(CO)2 gas instead; O 1s at 539.9 eV in H2O gas (as given by Ozaki et al., 2016); C 1s at 290.84 eV in CH4 gas (as given by Wang and Chong, 2025); Si 2p3/2 at 107.1 eV in SiH4 gas (our estimate from the 107.3 eV that Ozaki et al., 2016 give for Si 2p, which we take for the doublet's centre). ", "known_errors": "Our lab check was on OH, water and small molecules on oxides, half of them on TiO₂. r²SCAN missed 14 measured shifts between two lines of one element in one sample by 0.30 eV on average, or 11% of their mean size (HSE06 by 0.31 eV and PBEsol by 0.29 eV), and by 1.1 at most, and had the right sign in 14 of the 14 of 0.2 eV or more. It missed 4 distances between lines of unlike elements by 0.34 eV on average, or 0.16% (HSE06 by 0.26 eV and PBEsol by 0.53 eV), and by 0.5 at most. That met our own marks. It had no case like this one, with such a species on this sort of substrate, so these values' errors may be larger. A transition metal's own line in a compound is less sure: r²SCAN missed 6 measured shifts of Ti, Cr, Fe and Co between gases by 0.45 eV on average, or 18% (HSE06 by 0.30 eV). The scale of Co is set in a metallic crystal, and carries over to other materials less well. On such scales r²SCAN's binding energies of gases were off from measurements by -0.1 to +0.1 eV for Sn, -1.2 to -0.3 eV for Ti, -1.1 to -0.3 eV for Cr, +0.3 to +0.4 eV for Fe and +0.2 to +0.9 eV for Co (at most 0.3%), and no other element was tested. A distance between such a line and another element's has that error too, and shifts between like compounds should be surer. On the molecules by which we chose the PAW files, r²SCAN's shifts differed on average from those of all-electron PySCF, whose whole core relaxes, by 0.04 eV for Co (5%; 2 molecules; 0.17 eV in the final-state part alone), 0.03 eV for O (2%; 8 molecules; 0.05 eV in the final-state part alone), 0.05 eV for C (1%; 10 molecules; 0.03 eV in the final-state part alone) and 0.18 eV for Si (7%; 6 molecules; 0.11 eV in the final-state part alone). In tests on a few insulators and semiconductors, a line moved by 0.03 eV on average and 0.16 at most with the holes twice as far apart, at the same coverage (21 holes, in PBEsol); by 0.03 eV on average and 0.10 at most with a thicker slab (9 holes, in PBEsol); by 0.01 eV on average and 0.08 at most with a finer k-mesh (15 holes, in PBEsol); by 0.03 eV on average and 0.13 at most with a cutoff of 600 eV and exact projectors (9 holes, in r²SCAN). Between our thin slabs of one compound, the distance of the substrate's own lines from each other varies by up to about 0.4 eV (0.7 in SrTiO₃). No shift of a surface species from a free molecule was checked against measurements, and such a one also has the error of the face's vacuum level. The lines are for this coverage, and include the field of the species in the other cells. In three PBEsol tests outside metals, a quarter of the coverage moved a line by 0.14 to 0.37 eV, or 14 to 27% of the species' change to the vacuum level. A line also depends on its structure: bonds 0.02 Å shorter moved one molecule's Hf 4f by 0.22 eV.", "substrate": {"about": "Its own lines are of a hole on one atom near the clean slab's middle, which is only 5 Å under its outermost atoms, moved by their initial-state shifts to the mean of that element's atoms there.", "binding_energy_eV": {"Si 2p3/2": {"r²SCAN": 108.86, "HSE06": 108.91, "PBEsol": 108.59}, "O 1s": {"r²SCAN": 538.2, "HSE06": 538.17, "PBEsol": 538.16}}, "standard_deviation_of_those_atoms'_levels_in_r²SCAN_eV": {"Si": 0.18, "O": 0.16}, "electronic_permittivity_in_the_slab's_middle_in_r²SCAN": 2.3, "change_of_the_vacuum_level_from_the_clean_face's_in_r²SCAN_eV": 0.15}, "lines": [{"line": "Co 2p3/2", "atom": "Co1", "which_is": "Co in CoCp(CO)2 (which has no bond to the surface), bonded to 7 C", "atoms_like_it_with_itself": 1, "bond_lengths_ang": {"C": "1.71 to 2.10"}, "height_over_the_clean_face's_outermost_heavy_atom_ang": 0.5, "binding_energy_eV": {"r²SCAN": 786.28, "HSE06": 786.29, "PBEsol": 786.2}, "shifts": [{"from": "free CoCp(CO)2's Co bonded to 7 C", "eV": {"r²SCAN": -0.19, "HSE06": -0.18, "PBEsol": -0.23}, "initial-state_part_in_r²SCAN_eV": 0.55, "final-state_part_in_r²SCAN_eV": -0.74}], "in_r²SCAN": {"bader_charge_without_and_with_the_hole_e": [0.56, 0.46], "species'_gain_of_bader_electrons_with_the_hole": 0.07, "correction_for_the_hole's_images_already_included_eV": 2.4}}, {"line": "O 1s", "atom": "O2", "which_is": "O in CoCp(CO)2 (which has no bond to the surface), bonded to C", "atoms_like_it_with_itself": 2, "bond_lengths_ang": {"C": [1.15]}, "height_over_the_clean_face's_outermost_heavy_atom_ang": 1.7, "binding_energy_eV": {"r²SCAN": 538.74, "HSE06": 538.84, "PBEsol": 538.76}, "shifts": [{"from": "the substrate's own line", "eV": {"r²SCAN": 0.54, "HSE06": 0.67, "PBEsol": 0.6}, "initial-state_part_in_r²SCAN_eV": 1.09, "final-state_part_in_r²SCAN_eV": -0.55}, {"from": "free CoCp(CO)2's O bonded to C", "eV": {"r²SCAN": -0.28, "HSE06": -0.27, "PBEsol": -0.32}, "initial-state_part_in_r²SCAN_eV": 0.37, "final-state_part_in_r²SCAN_eV": -0.65}], "in_r²SCAN": {"bader_charge_without_and_with_the_hole_e": [-1.14, -0.67], "species'_gain_of_bader_electrons_with_the_hole": 0.05, "range_of_the_like_atoms'_initial-state_shifts_from_this_one_eV": [0.0, 0.2], "correction_for_the_hole's_images_already_included_eV": 2.43}}, {"line": "C 1s", "atom": "C3", "which_is": "C in CoCp(CO)2 (which has no bond to the surface), bonded to H, 2 C and Co", "atoms_like_it_with_itself": 5, "bond_lengths_ang": {"H": [1.08], "C": [1.41, 1.44], "Co": [2.09]}, "height_over_the_clean_face's_outermost_heavy_atom_ang": -1.1, "binding_energy_eV": {"r²SCAN": 290.3, "HSE06": 290.27, "PBEsol": 290.37}, "shifts": [{"from": "free CoCp(CO)2's C bonded to H, 2 C and Co", "eV": {"r²SCAN": -0.61, "HSE06": -0.6, "PBEsol": -0.65}, "initial-state_part_in_r²SCAN_eV": 0.15, "final-state_part_in_r²SCAN_eV": -0.76}], "in_r²SCAN": {"bader_charge_without_and_with_the_hole_e": [-0.04, -1.23], "species'_gain_of_bader_electrons_with_the_hole": 0.06, "range_of_the_like_atoms'_initial-state_shifts_from_this_one_eV": [-0.13, 0.14], "correction_for_the_hole's_images_already_included_eV": 2.33}}, {"line": "C 1s", "atom": "C4", "which_is": "C in CoCp(CO)2 (which has no bond to the surface), bonded to O and Co", "atoms_like_it_with_itself": 2, "bond_lengths_ang": {"O": [1.15], "Co": [1.72]}, "height_over_the_clean_face's_outermost_heavy_atom_ang": 1.2, "binding_energy_eV": {"r²SCAN": 292.55, "HSE06": 292.96, "PBEsol": 292.55}, "shifts": [{"from": "free CoCp(CO)2's C bonded to O and Co", "eV": {"r²SCAN": -0.27, "HSE06": -0.26, "PBEsol": -0.32}, "initial-state_part_in_r²SCAN_eV": 0.37, "final-state_part_in_r²SCAN_eV": -0.64}], "in_r²SCAN": {"bader_charge_without_and_with_the_hole_e": [0.95, 0.39], "species'_gain_of_bader_electrons_with_the_hole": 0.06, "range_of_the_like_atoms'_initial-state_shifts_from_this_one_eV": [0.0, 0.19], "correction_for_the_hole's_images_already_included_eV": 2.41}}], "agreement_of_the_functionals": {"shifts_whose_sign_they_agree_on": 5, "shifts_whose_sign_they_disagree_on": 0, "their_mean_span": "0.07 eV, or 18% of the shifts' mean size"}, "clean_face's_top_atoms'_binding_energies_in_r²SCAN_eV": ["O bonded to H and Si, 0.0 Å deep: 537.80", "O bonded to H and Si, 0.4 Å deep: 538.92", "O bonded to 2 Si, 2.8 Å deep: 538.15"], "structure": {"about": "In Å, with z along the outward normal. The atoms with lines are numbered, and the rest of the species and the slab's nearest atoms follow.", "cell_ang": [[12.048, 0.0, 0.0], [-0.184, 12.041, 0.0], [0.0, 0.0, 23.0]], "atoms": ["Co1 0.00 0.00 0.00", "O2 -0.89 2.45 1.20", "C3 0.92 -0.96 -1.62", "C4 -0.56 1.47 0.70", "C 1.94 0.63 -0.31", "C 1.96 -0.58 0.43", "C 1.30 -1.56 -0.36", "C 1.32 0.39 -1.59", "H 2.34 1.58 0.01", "H 2.38 -0.73 1.41", "H 1.13 -2.58 -0.09", "H 0.41 -1.46 -2.42", "H 1.18 1.13 -2.37", "C -1.37 -0.92 0.45", "O -2.28 -1.55 0.77", "H -3.31 -2.87 -0.35", "H -2.70 0.60 -0.67", "O -0.70 -2.39 -4.46", "O -0.69 2.85 -2.96", "O -0.98 0.26 -4.04", "O 4.43 3.04 -1.31", "O -3.40 -3.64 -0.92", "O 4.74 -1.59 -0.48", "O 3.60 -3.60 -1.71", "O 1.47 2.71 -5.09", "O -2.53 3.48 -1.29", "H 4.94 -0.64 -0.61", "Si -1.37 -1.01 -5.02", "Si -1.49 1.81 -3.94", "O -3.55 1.02 -0.87", "O 0.28 -4.73 -3.41", "H 4.35 3.98 -1.53", "Si -0.65 -4.03 -4.54"]}, "run_times": ["the ground state of a slab in VASP, in PBEsol and then r²SCAN and then HSE06, with its answer to a field (116 atoms): 948 s on 16 vCPUs (Intel Xeon).", "a core hole of a slab in VASP, in PBEsol and then r²SCAN and then HSE06, 4 runs (116 atoms): 476 to 911 s each on 16 vCPUs (AMD EPYC)."]}